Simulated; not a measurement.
{"formula": "Ba3SnSb2O9", "space_group": "P-3m1", "property": "Mössbauer parameters", "of": {"nucleus": "119Sn"}, "method": {"name": "r²SCAN", "program": "dft", "known_error": "In our tests its isomer shifts missed 27 measured ones by 0.12 mm/s on average, and its splittings were typically a quarter off, and too large for tin(II)."}, "notes": ["The parameters are for atoms at rest. Velocities are for the γ ray of 23.87 keV. The splitting has the sign of eQVzz, for the excited level's tabulated quadrupole moment Q of −132 mb (Stone, IAEA, INDC(NDS)-0833, 2021).", "The isomer shift is against CaSnO₃ or SnO₂, from the density at the nucleus by a straight line that is fitted to the measured shifts of 27 sites. How well it ranks similar crystals hasn't been tested.", "Spin–orbit coupling is left out, which can move the gradients at and beside Sn and Sb. In our tests it moved some heavy elements' by next to nothing, and Bi's in Bi₂Se₃ by over half."], "caution": "The crystal's structure or ground state is in some doubt; see the notes after the results.", "values": {"sites": {"Sn": {"isomer_shift_mm_per_s": 0.69, "quadrupole_splitting_mm_per_s": -0.09, "Vzz_1e21_V_per_m2": 1.07, "asymmetry": 0, "Vzz_axis": "along c"}}}, "structure": {"cell": {"a": 5.944, "c": 7.283}, "sites": [["Ba", "1a", 0, 0, 0], ["Ba", "2d", "1/3", "2/3", 0.3334], ["Sn", "1b", 0, 0, 0.5], ["Sb", "2d", "1/3", "2/3", 0.8305], ["O", "3e", 0.5, 0, 0], ["O", "6i", 0.1669, 0.8331, 0.6649]], "relaxed_in": "r²SCAN", "starting_structure": "a calculated one from the Alexandria database"}, "ground_state": {"method": "r²SCAN", "program": "dft", "energy_above_hull_meV_per_atom": 72, "magnetic_order": "none"}, "notes_on_the_results": {"notes": ["By Löwdin's projections, Sn's valence shell holds 0.88 s and 1.50 p electrons, of which the p orbital along the axis of Vzz holds 0.50 electrons, and the two across it 0.50 each on average. These counts move charge from anions to cations, so they compare only between sites with like neighbours, and to about 0.03 electron. In our tests an imbalance of under 0.2 electron followed the gradient poorly. In a few test crystals an s electron was worth about +3.6 mm/s of shift, and a p electron −0.4.", "The remaining notes are on the crystal's structure and ground state.", "By the formula's charges, its Sb has a partly filled s shell, so in the real crystal those ions may split into two valences and open a gap. In our tests BaBiO₃, SrBiO₃ and BiO₂ were metals with one Bi site, but had gaps in lower forms with two."]}, "run_times": {"this_property": ["r²SCAN single point with electric field gradients, 2 runs (15 atoms): 6 s (972 k-points) and 8 s (525 k-points) on 16 vCPUs (AMD EPYC).", "r²SCAN single point (15 atoms, 525 k-points): 10 s on 16 vCPUs (AMD EPYC).", "Together these used 6.4 vCPU-minutes."]}}